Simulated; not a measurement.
{"formula": "KCoIO6", "space_group": "P312", "property": "effective masses", "method": {"name": "r²SCAN without spin–orbit coupling or phonons, as the bare bands' conductivity masses, averaged over each edge's carriers at 300 K", "program": "The DFT code and BoltzTraP2 26.3.1"}, "notes": ["A carrier's mass is the harmonic mean over directions.", "The distance to the next band is the least at one k-point, among the states within 0.1 eV of the edge.", "The masses are averaged over magnetic domains.", "The moments are held in their order, which a real crystal may have lost at 300 K. Another order, even of nearly the same energy, can halve or double a heavy mass.", "Values are capped at 50 mₑ. A heavier mass is only rough, and the interpolation's noise can make it far too light.", "The magnetic cell is 4 times as large as the crystal's primitive cell. That folds the bands, so the next band can be the same one, brought from another wavevector.", "The remaining notes are on the crystal's structure and ground state.", "r²SCAN can choose the wrong magnetic order, or give one to a crystal that really has none."], "caution": "Some of these results are doubtful; see the notes after them.", "values": {"electron_mass_mₑ": "over 50", "electron_masses_by_direction_mₑ": {"in the ab plane": "over 50", "along c": "over 50"}, "electron_density_of_states_mass_mₑ": 22, "effective_density_of_conduction_states_at_300_K_per_cm3": 2.6e+21, "distance_to_the_next_conduction_band_of_its_spin_eV": 0.0, "hole_mass_mₑ": 18, "hole_masses_by_direction_mₑ": {"in the ab plane": 12, "along c": "over 50"}, "hole_density_of_states_mass_mₑ": 15, "effective_density_of_valence_states_at_300_K_per_cm3": 1.5e+21, "distance_to_the_next_valence_band_of_its_spin_eV": 0.0}, "structure": {"cell": {"a": 4.974, "c": 6.058}, "sites": [["K", "1a", 0, 0, 0], ["Co", "1d", "1/3", "2/3", 0.5], ["I", "1f", "2/3", "1/3", 0.5], ["O", "6l", 0.0037, 0.3826, 0.6753]], "relaxed_in": "r²SCAN", "starting_structure": "a calculated one from the Open Quantum Materials Database"}, "ground_state": {"method": "r²SCAN", "program": "dft", "energy_above_hull_meV_per_atom": 15, "magnetic_order": "antiferromagnetic"}, "notes_on_the_results": {"notes": ["Electrons: 68 mₑ in the ab plane and 860 along c, with a harmonic mean of 98. Their density-of-states mass, with all bands and valleys, is 22.1 mₑ. At the edge's own wavevector, the next band of its spin lies 0.06 eV higher. Among the states within 0.1 eV of the edge, that vertical distance falls to zero.", "Holes: 12.3 mₑ in the ab plane and 790 along c, with a harmonic mean of 18.3. Their density-of-states mass, with all bands and valleys, is 15.3 mₑ. At the edge's own wavevector, the next band of its spin lies 0.13 eV lower. Among the states within 0.1 eV of the edge, that vertical distance falls to zero.", "The gap of these bands, 0.92 eV, is well under HSE06's, 3.11, but HSE06 can overstate the gaps of such compounds, so either may be the nearer.", "The remaining notes are on the crystal's structure and ground state.", "In its magnetic order, a distortion strains the crystal by up to 0.6% and shifts atoms by up to 0.06 Å, which is averaged out in the structure that is given.", "Without a U, the gap in r²SCAN of a compound with moments on an open d shell can be several times too narrow."], "on_the_method": {"known_error": "We have no test on magnets or on bands as narrow as its electrons' and holes', whose masses depend strongly on the functional, and whose real carriers often hop as small polarons."}}, "run_times": {"this_property": ["r²SCAN single point with band energies, 4 runs (36 atoms, 72 k-points, spin-polarised): from 56 s (bands at 37 k-points) to 12 min (bands at 320 k-points) on 16 vCPUs, summing to 30 min.", "BoltzTraP2, band interpolation and Boltzmann transport (36 atoms, 16 bands, 159 irreducible k-points): 5 s on 4 vCPUs (Intel Xeon).", "Together these used 8.0 vCPU-hours."]}}